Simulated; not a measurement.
{"formula": "MgGa2", "space_group": "P6_3/mmc", "property": "Seebeck coefficient against doping and temperature", "of": {"carriers": "holes"}, "method": {"name": "Boltzmann equation at a constant relaxation time, on r²SCAN's bands with spin–orbit coupling", "program": "The DFT code and BoltzTraP2 26.3.1", "known_error": "In our tests on six undoped semimetals at 300 K, it had the wrong sign in four, and missed the measured coefficients by 9 to 177 μV/K. In later tests with the DFT code on ScAs and WSi₂, whose bands overlap by over 1 eV, it had the right signs, and missed their small coefficients by up to 7 μV/K. Our only test on a doped crystal whose bands overlap by over 0.1 eV in r²SCAN was Cu₃SbSe₄, which is really a semiconductor, and there it missed measured coefficients by up to 340 μV/K."}, "notes": ["Each mass is that of one parabolic band with as many holes and the same conductivity or Seebeck coefficient. Those are of the holes alone, and count the undoped crystal's own among them.", "The values without an axis are for grains of all orientations side by side.", "While one sign of carrier conducts, the coefficient depends on how the relaxation time changes with energy, and not on its length. The second set of values has scattering in proportion to the density of states, which in doped crystals missed measurements by more, nearly always falling short, and sometimes had the wrong sign. Among undoped semimetals it had the measured sign in CoSi, NbP, NbAs, TaAs and ScAs, but on r²SCAN's bands not in Fe₂VAl.", "Doping only moves the Fermi level in the static crystal's bands, which is crude at 10²¹ per cm³. Phonon drag and polarons are left out, and whether the crystal can be so doped or so heated isn't calculated."], "caution": "Some of these results are doubtful; see the notes after them.", "values": {"seebeck_coefficient_microvolt_per_K": null}, "structure": {"cell": {"a": 4.283, "c": 6.937}, "sites": [["Mg", "2b", 0, 0, 0.25], ["Ga", "4f", "1/3", "2/3", 0.0533]], "relaxed_in": "r²SCAN", "starting_structure": "a measured one from the Crystallography Open Database"}, "ground_state": {"method": "r²SCAN", "program": "dft", "energy_above_hull_meV_per_atom": 0, "magnetic_order": "none"}, "notes_on_the_results": {"notes": ["The interpolation misses further points by about 16 meV, which is more than our check allows. So the figures are only a guide, and aren't counted as this crystal's values.", "The undoped crystal's own electrons and holes change the coefficient by 10 μV/K or more up to 10²¹ per cm³ at 300 K, up to 10²¹ at 600 K and up to 10²¹ at 900 K, and the second set's often at heavier doping and lower temperature too. Those values, of which some even have their sign reversed, hang on the overlap, and on giving electrons and holes the same relaxation time. r²SCAN can close a real gap.", "The bands have an overlap of 1.67 eV, against an overlap of 1.64 eV without spin–orbit coupling. A narrow gap or an overlap can change much with the method, and these results with it.", "Within 0.3 eV of their top, the valence bands have maxima at Γ (one valley), at a point near k = (0.06, 0, 0) (6 valleys), at Γ (one valley, 0.06 eV lower) and at a point near k = (0.02, 0.01, 0) (one valley, 0.26 eV lower). Here k is in the reciprocal axes of the conventional cell. Valleys with a barrier of under 15 meV between them count as one.", "BoltzTraP2 interpolated the bands from 761 k-points that symmetry leaves distinct, and misses further points in and around the overlap by about 16 meV.", "If the real crystal has a gap, even HSE06 may leave it too narrow or closed, since the structure was relaxed without one, which can move the bonds that set it.", "The undoped values hang on the overlap, and the coefficient above all on the assumption that electrons and holes have the same relaxation time.", "No doping that was calculated gives the coefficient the carriers' own sign, so they have no power factor."]}, "run_times": {"this_property": ["r²SCAN+SOC single point with band energies, 4 runs (6 atoms, 600 k-points): from 9 s (bands at 48 k-points) to 24 s (bands at 243 k-points) on 16 vCPUs (AMD EPYC), summing to 74 s.", "BoltzTraP2, band interpolation and Boltzmann transport (6 atoms, 11 bands, 761 irreducible k-points): 77 s on 4 vCPUs (Intel Xeon).", "BoltzTraP2, band interpolation and search for valleys (6 atoms, 11 bands, 761 irreducible k-points): 68 s on 4 vCPUs (Intel Xeon).", "Together these used 29 vCPU-minutes."]}}